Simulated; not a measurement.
{"formula": "Ge", "space_group": "Fd-3m", "property": "Seebeck coefficient against doping and temperature", "of": {"carriers": "holes"}, "method": {"name": "Boltzmann equation at a constant relaxation time, on r²SCAN's bands with spin–orbit coupling", "program": "The DFT code and BoltzTraP2 26.3.1", "known_error": "In our tests on 18 doped crystals with gaps under 1 eV in r²SCAN, it missed 76 measured coefficients by 24 μV/K in the median, and nine in ten by under 100."}, "notes": ["The undoped values hang on the gap, and the coefficient above all on the assumption that electrons and holes have the same relaxation time. At 300 K they hold only for a perfect crystal, since a real one's defects can outnumber so few carriers.", "Each mass is that of one parabolic band with as many holes and the same conductivity or Seebeck coefficient. Those are of the holes alone, and count the undoped crystal's own among them.", "While one sign of carrier conducts, the coefficient depends on how the relaxation time changes with energy, and not on its length. The second set of values has scattering in proportion to the density of states, which in doped crystals missed measurements by more, nearly always falling short, and sometimes had the wrong sign.", "Doping only moves the Fermi level in the static crystal's bands, which is crude at 10²¹ per cm³. Phonon drag and polarons are left out, and whether the crystal can be so doped or so heated isn't calculated."], "caution": "Some of these results are doubtful; see the notes after them.", "values": {"net_doping_per_cm3": [1e+18, 1e+19, 1e+20, 1e+21], "seebeck_coefficient_microvolt_per_K": {"300 K": [377, 195, 81, null], "600 K": [3, 290, 151, 53], "900 K": [-132, 102, 201, 78]}, "seebeck_coefficient_with_scattering_by_density_of_states_microvolt_per_K": {"300 K": [302, 131, 34, null], "600 K": [-211, 143, 78, 26], "900 K": [-153, -76, 107, 39]}, "conductivity_over_relaxation_time_1e18_per_ohm_m_s": {"300 K": [0.11, 1.1, 9.4, null], "600 K": [0.28, 1.0, 9.4, 85], "900 K": [1.7, 1.7, 9.3, 84]}, "undoped_seebeck_coefficient_microvolt_per_K": {"300 K": -354, "600 K": -207, "900 K": -158}, "undoped_seebeck_coefficient_with_scattering_by_density_of_states_microvolt_per_K": {"300 K": -473, "600 K": -236, "900 K": -156}, "undoped_conductivity_over_relaxation_time_1e18_per_ohm_m_s": {"300 K": 0.0045, "600 K": 0.3, "900 K": 1.7}, "undoped_carriers_of_each_sign_per_cm3": {"300 K": 1.1e+16, "600 K": 9e+17, "900 K": 5.5e+18}, "fermi_level_below_the_valence_band_top_eV": {"300 K": [-0.04, 0.03, 0.16, null], "600 K": [-0.13, -0.03, 0.14, 0.5], "900 K": [-0.15, -0.09, 0.1, 0.49]}, "conductivity_mass_in_electron_masses": {"300 K": [0.26, 0.27, 0.3, null], "600 K": [0.28, 0.29, 0.3, 0.33], "900 K": [0.3, 0.3, 0.31, 0.33]}, "seebeck_mass_in_electron_masses": {"300 K": [0.4, 0.43, 0.61, null], "600 K": [0.53, 0.54, 0.66, 0.9], "900 K": [0.64, 0.65, 0.72, 0.9]}, "highest_power_factor_over_relaxation_time_1e10_W_per_m_K2_s": {"300 K": 7.6, "600 K": 27, "900 K": 53}, "doping_at_that_power_factor_per_cm3": {"300 K": 3e+20, "600 K": 4e+20, "900 K": 6e+20}, "seebeck_coefficient_at_that_power_factor_microvolt_per_K": {"300 K": 50, "600 K": 86, "900 K": 104}, "with_a_coefficient_of_at_least_100_microvolt_per_K": {"highest_power_factor_over_relaxation_time_1e10_W_per_m_K2_s": {"300 K": 5.5, "600 K": 26}, "doping_at_that_power_factor_per_cm3": {"300 K": 6e+19, "600 K": 3e+20}, "seebeck_coefficient_at_that_power_factor_microvolt_per_K": {"300 K": 101, "600 K": 101}}, "gap_of_these_bands_eV": 0.28}, "structure": {"origin_choice": 2, "cell": {"a": 5.673}, "sites": [["Ge", "8a", 0.125, 0.125, 0.125]], "relaxed_in": "r²SCAN", "starting_structure": "a measured one from the Crystallography Open Database"}, "ground_state": {"method": "r²SCAN", "program": "dft", "energy_above_hull_meV_per_atom": 0, "magnetic_order": "none"}, "notes_on_the_results": {"notes": ["The undoped crystal's own electrons and holes change the coefficient by 10 μV/K or more up to 10¹⁹ per cm³ at 600 K and up to 10¹⁹ at 900 K, and the second set's often at heavier doping and lower temperature too. Those values, of which some even have their sign reversed, hang on the gap, and on giving electrons and holes the same relaxation time. r²SCAN usually makes a gap too narrow. HSE06 gives these bands a gap of 0.69 eV.", "The bands have a gap of 0.28 eV, against a gap of 0.37 eV without spin–orbit coupling.", "Within 0.3 eV of their top, the valence bands have maxima at Γ (one valley, shared by 2 bands) and at Γ (one valley, 0.29 eV lower).", "The sums count the calculated bands' states within 1.2 eV of the band edges, with BoltzTraP2's limit on the Fermi function's argument (fd._FD_XMAX) set to 60. For the second set, our script finds the mean squared velocity at each energy in bins of 0.005 meV, on up to eight randomly shifted k-meshes.", "BoltzTraP2 interpolated the bands from 198 k-points that symmetry leaves distinct, and misses further points near the edges by about 1 meV. As a check, the sums were repeated with those further points in the interpolation, and on a coarser mesh of the interpolated bands, each time with other random shifts. That changes the given tables of Seebeck coefficients and conductivities by 5% or less, with a coefficient's size taken as at least 86 μV/K and at most 500.", "A null Seebeck coefficient at one doping is where the Fermi level would lie over 0.5 eV beyond the gap, which wasn't calculated.", "The highest power factor is sought among the dopings of 10¹⁷ to 10²¹ per cm³ that give the coefficient the carriers' own sign, and leave the Fermi level within 0.5 eV of the gap. At 300 and 600 K its coefficient is under 100 μV/K in size, so the carriers' own conduction of heat would leave a poor thermoelectric.", "The remaining notes are on the crystal's structure and ground state.", "In r²SCAN, a gap as narrow as this crystal's is often half the real one, or less."]}, "run_times": {"this_property": ["r²SCAN+SOC single point with band energies, 4 runs (2 atoms, 7×7×7 k-mesh): from 6 s (bands at 49 k-points) to 11 s (bands at 35 k-points) on 4 vCPUs, summing to 35 s.", "BoltzTraP2, band interpolation and Boltzmann transport, 3 runs (2 atoms, 5 bands): from 28 s to 48 s (both of those: 198 irreducible k-points) on 4 vCPUs (AMD EPYC), summing to 1.8 min.", "BoltzTraP2, band interpolation and search for valleys (2 atoms, 5 bands, 198 irreducible k-points): 23 s on 4 vCPUs (AMD EPYC).", "Together these used 11 vCPU-minutes."]}}